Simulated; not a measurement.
{"formula": "YScSn", "space_group": "P4/nmm", "property": "orbital make-up of the electronic states", "method": {"name": "r²SCAN, with Löwdin's projections of the states", "program": "our DFT code", "known_error": "In our tests on 61 crystals, our DFT code and VASP agreed within 0.05 eV on a centre and 1 point on a share nine times in ten, but another choice of orbitals often changes a share by 10 to 60% of itself, and typically moves a centre by 0.1 eV, or by 0.3 for an early metal's d and 0.7 for a metal's p."}, "notes": ["Our DFT code projects the states on free atoms' orbitals, made orthogonal by Löwdin's method, and our own script averages over energy, so counts and shares are approximate.", "A shell's centre is the mean energy of the middle 80% of its filled states, over all its element's atoms, and its marks are the means around their 10% and 90% points. Its count includes its share of the bonds, so a formally empty shell has one too.", "Energies are from the Fermi level, and states are counted down to −17 eV. A shell may have gaps between its marks, so its centre is a mean and needn't be a level. Weight in a distant band can pull a mark far out, and the centre too.", "Densities of states are of both spins, and are converged to about 5%, except beside narrow peaks and in dips. Those at the Fermi level are averaged over about 0.1 eV, so beside a steep edge they take in its tail.", "The rest of the states lies in shells that aren't named, such as most elements' outer s, or in no orbital, as between the atoms. Most metals' empty p shells aren't projected on, so their neighbours' counts and shares take in part of that weight.", "The d shells of Y and Sc are wide enough to take in part of the neighbours' states, so their weight in the filled states and at the Fermi level can be too high.", "These states are calculated without spin–orbit coupling, which would split Sn 5p."], "structure": {"origin_choice": 2, "cell": {"a": 4.417, "c": 8.152}, "sites": [["Y", "2c", 0.25, 0.25, 0.3453], ["Sc", "2a", 0.75, 0.25, 0], ["Sn", "2c", 0.25, 0.25, 0.7381]], "relaxed_in": "r²SCAN", "starting_structure": "a calculated one from the Open Quantum Materials Database"}, "values": {"filled_shells": {"Y 4d": {"electrons_per_atom": 2.0, "centre_eV": -1.57, "lower_mark_eV": -5.4, "upper_mark_eV": -0.2}, "Sc 3d": {"electrons_per_atom": 1.8, "centre_eV": -1.19, "lower_mark_eV": -3.8, "upper_mark_eV": -0.3}, "Sn 5s": {"electrons_per_atom": 1.4, "centre_eV": -7.53, "lower_mark_eV": -8.1, "upper_mark_eV": -6.1}, "Sn 5p": {"electrons_per_atom": 3.4, "centre_eV": -2.14, "lower_mark_eV": -3.5, "upper_mark_eV": -1.0}}, "states_at_the_fermi_level_per_eV_per_atom": 0.66, "mean_states_per_eV_per_atom_in_ranges_from_the_fermi_level": {"−1.5 to 0 eV": 0.72, "−0.3 to 0 eV": 0.61, "0 to 0.3 eV": 0.91, "0 to 1.5 eV": 0.89}, "shares_at_the_fermi_level_percent": {"Y 4d": 48, "Sc 3d": 39, "Sn 5p": 7, "the rest": 6}, "states_at_the_fermi_level_per_eV_per_atom_of_its_element": {"Y 4d": 0.95, "Sc 3d": 0.77, "Sn 5s": 0.003, "Sn 5p": 0.13}}, "ground_state": {"method": "r²SCAN", "program": "our DFT code", "energy_above_hull_meV_per_atom": 12, "magnetic_order": "none"}, "notes_on_the_results": {"notes": ["Within 1.5 eV of the Fermi level the density of states, per eV and atom and averaged over about 0.1 eV, is highest (1.84) at −0.45 eV. It stays above half of that from −0.58 to −0.33 eV. Within 1.5 eV of the Fermi level it is lowest (0.20) at −0.80 eV.", "The remaining notes are on the crystal's structure and ground state.", "The crystal lies 12 meV per atom above another structure of this formula, one built by analogy with a form of AcScSn, in space group I4/mmm."]}, "run_times": {"this_property": ["Our DFT code, r²SCAN single point with density of states (6 atoms, 320 k-points, 1,800-point k-mesh for the density of states): 34 s on 4 vCPUs (AMD EPYC)."]}}